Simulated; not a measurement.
{"material": "amorphous As₃₇Sb₂₂Te₄₁", "nominal_atomic_percent": {"As": 37.0, "Sb": 22.0, "Te": 41.0}, "how_its_cells_were_made": "A learned potential (a NEP) cooled 6 melts of about 100 atoms (starting temperature 1200 K) at 0.7 K/ps, under 0.3 GPa, and another, PET-MAD, annealed them. VASP, in r²SCAN+rVV10 without spin, then relaxed each glass's atoms and volume at 0 K. The melts were cooled under a load, which was chosen to bring six trial glasses near their measured densities. So fast a quench leaves more disorder than a real glass has, and the composition may really crystallise or unmix.", "cell": "Number 1 of 6. One cell's values scatter about the glass's.", "atoms_in_the_cell": {"As": 36, "Sb": 22, "Te": 40}, "structure": {"method": "A learned potential's quench, last relaxed in r²SCAN+rVV10 by our DFT code.", "cubic_cell_side_angstrom": 14.609, "positions_angstrom": {"As": [[10.58, 10.59, 0.01], [12.59, 6.32, 0.15], [5.23, 11.74, 0.61], [2.37, 2.94, 2.76], [8.41, 11.76, 14.27], [9.81, 13.5, 7.69], [2.8, 0.66, 5.37], [8.02, 14.42, 2.11], [10.37, 7.55, 7.64], [8.12, 7.81, 8.67], [11.0, 12.06, 1.93], [5.46, 6.92, 5.98], [3.86, 8.74, 6.45], [4.85, 0.12, 3.08], [5.83, 14.16, 0.9], [2.56, 8.32, 4.32], [14.27, 6.83, 13.01], [4.25, 9.23, 2.76], [3.81, 6.19, 4.19], [3.49, 11.52, 2.36], [9.73, 13.72, 0.48], [13.48, 12.37, 1.6], [0.14, 6.16, 9.59], [7.29, 11.08, 1.81], [7.37, 8.64, 1.33], [11.29, 5.89, 11.01], [13.58, 5.01, 11.44], [13.17, 8.0, 9.34], [3.23, 12.89, 6.02], [2.33, 7.2, 7.6], [9.58, 3.35, 8.48], [4.88, 12.49, 4.13], [7.94, 0.34, 8.6], [9.89, 8.62, 1.33], [11.06, 5.35, 8.61], [10.53, 7.4, 13.9]], "Sb": [[13.28, 2.6, 4.61], [14.49, 9.22, 7.3], [9.65, 3.86, 11.77], [6.63, 13.29, 10.34], [8.96, 2.37, 4.73], [3.81, 3.08, 0.42], [5.24, 2.34, 9.49], [4.27, 6.14, 9.17], [2.4, 9.68, 10.46], [13.79, 13.49, 6.42], [2.25, 0.3, 2.41], [14.54, 12.44, 11.51], [6.16, 6.2, 12.89], [9.72, 7.21, 5.07], [7.98, 2.23, 0.93], [13.52, 4.75, 7.62], [13.47, 8.04, 2.03], [3.02, 8.18, 0.6], [8.77, 11.0, 7.87], [10.96, 9.89, 4.49], [12.61, 1.6, 10.01], [0.32, 1.64, 13.61]], "Te": [[12.08, 10.77, 6.96], [11.08, 1.83, 6.89], [9.25, 8.51, 10.94], [6.49, 8.96, 13.49], [9.45, 11.25, 10.84], [14.49, 3.01, 1.91], [6.79, 0.1, 6.23], [3.57, 7.1, 11.73], [8.9, 11.76, 4.96], [12.31, 14.57, 4.15], [2.5, 11.65, 12.48], [4.06, 14.48, 10.0], [7.2, 8.58, 4.93], [6.96, 3.73, 3.04], [10.97, 4.11, 3.35], [2.46, 4.98, 6.06], [2.83, 0.31, 14.15], [11.72, 2.05, 12.67], [5.89, 2.76, 12.31], [1.87, 4.08, 13.32], [5.93, 11.45, 7.92], [1.21, 6.47, 1.95], [0.79, 1.36, 6.85], [4.82, 2.15, 6.28], [7.57, 5.56, 9.98], [1.04, 12.18, 4.73], [2.8, 3.73, 9.54], [10.84, 2.13, 1.39], [4.84, 5.95, 0.89], [1.07, 11.61, 8.68], [9.01, 5.25, 14.2], [13.22, 6.66, 5.64], [5.25, 9.51, 9.9], [13.54, 9.1, 11.71], [14.47, 10.12, 0.45], [0.6, 0.59, 10.79], [11.4, 13.57, 9.93], [7.95, 4.2, 6.6], [7.77, 0.74, 12.21], [13.13, 13.59, 13.94]]}}, "density": {"method": "The volume that VASP's r²SCAN+rVV10 gave after the learned potential's quench.", "known_error": "It was about 4% under the measured density in 32 chalcogenide glasses and films.", "g_per_cm3": 5.58}, "thermal_conductivity": {"method": "Calculated by the harmonic theory of Allen and Feldman, in r²SCAN+rVV10 without spin, by our plane-wave PAW DFT code. That relaxed the cell's atoms again at its volume, to 0.003 eV/Å, and found its force constants by perturbation theory, at 300 eV and Γ. They were interpolated to 4×4×4 wavevectors, with the long-ranged forces of the Born charges. A mode's diffusivity sums its couplings to the others by the heat flux, and we gave that sum's delta function a Gaussian's standard deviation of 0.32 meV, which is four spacings of the lower half of the modes. The modes have Bose–Einstein statistics, and the structure is frozen at every temperature. Anharmonicity, the long free paths of sound waves, any electrons' heat and a film's interfaces are left out.", "known_error": "It usually reads low, and it failed its check on changes. For about 35 chalcogenide glasses and films at room temperature, it gave a median of about 0.75 of the measured value, and 0.6 to 1.15 for eight in ten. Most bulk selenides read about 0.7, as did Ge₂Sb₂Te₅, the best-measured film, while one laboratory's films and two Te-rich glasses mostly read high. It followed the changes among bulk Ge–Ga–Se glasses, but among like tellurides it did worse than assuming none. Other temperatures are unchecked, and many such glasses soften or crystallise below 600 K.", "cautions": ["Some of these results are doubtful; see the notes after them."], "at_300_k_w_per_m_k": 0.152, "along_x_y_and_z_at_300_k_w_per_m_k": [0.151, 0.145, 0.159], "by_temperature_w_per_m_k": {"100 K": 0.142, "150 K": 0.148, "200 K": 0.15, "250 K": 0.151, "300 K": 0.152, "400 K": 0.152, "500 K": 0.152, "600 K": 0.153}, "notes_on_the_results": {"cautions": ["In this cell, some interpolated modes away from Γ are imaginary, and are left out.", "In this cell, halving or doubling the Gaussian changes the value at 300 K by 15%.", "In this cell, halving or doubling the Gaussian changes the value at 100 K by 16%."]}}, "dielectric_response": {"method": "Perturbation theory in r²SCAN+rVV10 by our DFT code, on one shifted k-point, with the ions' part from the harmonic modes at Γ. One soft mode can dominate that part in a cell.", "known_error": "These weren't checked against measurements, and defect levels in a quenched cell's gap can inflate them. In 99 chalcogenide cells the electronic constant was a median 6% above that of a method in VASP, and the static one 9%. In this cell, the program warned that the k-points may be too few for this response.", "electronic_dielectric_constant": 18.8, "static_dielectric_constant": 42.6, "mean_born_charges_e": {"As": 0.15, "Sb": 3.02, "Te": -1.8}}, "run_times": ["r²SCAN+rVV10 relaxation, perturbation theory with a field and Allen–Feldman sums in our DFT code (98 atoms): 1,085 s on 16 vCPUs (AMD EPYC)."]}